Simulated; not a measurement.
{"formula": "CaFeF4", "space_group": "I4/mcm", "property": "refractive index and optical absorption", "method": {"name": "r²SCAN+U by independent particles, moved to HSE06's gap, without excitons, local fields, phonons or spin–orbit coupling", "program": "dft", "known_error": "We have no test on magnets, and in our tests on 54 other crystals with direct gaps over 1.2 eV, it missed the refractive index measured below the gap by 3% on average."}, "notes": ["In a magnet one shift for all transitions is crude, and those within an ion's own shell, which colour many such crystals, are missing.", "The onsets share the error of HSE06's gap. In our tests on 44 magnetic insulators of 3d metals, HSE06 missed the measured gap, mostly an edge of absorption, by 0.7 eV on average, and was usually too wide.", "The remaining notes are on the crystal's structure and ground state.", "In our tests on five chlorides and bromides, the gap in r²SCAN with a U was up to 1.5 eV too narrow. We have tested no fluoride, whose gap may be several eV too narrow.", "r²SCAN+U can choose the wrong magnetic order, or give one to a crystal that really has none."], "caution": "Some of these results are doubtful; see the notes after them.", "structure": {"cell": {"a": 5.338, "c": 10.679}, "sites": [["Ca", "4a", 0, 0, 0.25], ["Fe", "4d", 0, 0.5, 0], ["F", "16l", 0.1996, 0.6996, 0.1265]], "relaxed_in": "r²SCAN+U (U = 2.5 eV on Fe)", "starting_structure": "a calculated one from the Alexandria database"}, "values": {"refractive_index_at_long_wavelengths": 1.52, "electronic_permittivity": 2.3, "refractive_index_at_589_nm": 1.53, "refractive_index_at_589_nm_by_polarisation": {"across c": 1.53, "along c": 1.52}, "birefringence_at_long_wavelengths": 0.005, "birefringence_at_589_nm": 0.005, "abbe_number": 74, "onset_of_direct_absorption_at_1_per_μm_eV": 5.93, "onset_above_band_gap_eV": 1.86, "onset_of_direct_absorption_at_10_per_μm_eV": 7.76, "direct_absorption_at_589_nm_per_μm": 0, "efficiency_of_an_ideal_solar_cell_0.5_μm_thick_by_direct_absorption_percent": 0.0}, "ground_state": {"method": "r²SCAN+U", "program": "dft", "energy_above_hull_meV_per_atom": 46, "magnetic_order": "antiferromagnetic"}, "notes_on_the_results": {"notes": ["Every transition is moved up by 0.76 eV, which makes the least direct gap 4.09 eV, as in HSE06. That is also its band gap, to within 0.02 eV.", "The transition across r²SCAN+U's least direct gap, at Γ, is forbidden or nearly so: its Kane energy 2|p|²/m is under 0.01 eV. No transition at that point up to 3.0 eV higher has a mean Kane energy of 1 eV.", "Direct absorption that is under 1 per μm, but can still matter in a thick piece, begins at the least direct gap of 4.09 eV.", "Some polarisation reaches 1 per μm at 5.92 eV, but from 6.16 to 6.47 eV none does, and only at 7.37 eV do they all. By axis, it is first reached at 5.92 eV across c and 7.37 eV along c. In between, the strongest absorption falls back to 0.32 per μm, at 6.27 eV.", "Up to 11 eV, the mean ε₂, smoothed by 0.1 eV, has a peak of 2.0 at 10.3 eV.", "A weaker band lies below the main absorption, and the onset at 1 per μm may be either's.", "The remaining notes are on the crystal's structure and ground state.", "Learned potentials relaxed some other structures of this formula and put them higher, and DFT didn't calculate them, so one may still be lower."]}, "run_times": {"this_property": ["HSE06 single point with band energies (12 atoms, 32 k-points, bands at 1 k-point, spin-polarised): 17 s on 16 vCPUs (AMD EPYC).", "r²SCAN+U single point with independent-particle optics (12 atoms, 245 k-points, 109 bands, k·p interpolation between the k-points, spin-polarised): 1.7 min on 4 vCPUs (AMD EPYC).", "r²SCAN+U single point with independent-particle optics (12 atoms, 245 k-points, 1 k-point for the optics, 39 empty bands, spin-polarised): 58 s on 4 vCPUs (AMD EPYC).", "Together these used 15 vCPU-minutes."]}}